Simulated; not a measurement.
{"formula": "Cs2Co(SO4)2·6H2O", "space_group": "P2_1/c", "property": "Bader charges", "method": {"name": "r²SCAN+U (U = 2.3 eV on Co), with Bader's analysis of the density", "program": "our DFT code", "known_error": "In our tests on over 100 crystals, our DFT code's and VASP's mean charges of an element differed by 0.01 e in the median, and by about 0.3 e at most, in perchlorates, where our DFT code's match a calculation with all the electrons."}, "notes": ["Sites are numbered by element in the order of the structure's list, and are given only where an element's atoms differ by 0.05 e or more.", "A Bader charge is not an oxidation state: in a salt it's usually smaller, and in an alloy it also counts how the atoms share the space.", "Our own script averages the atoms' charges, and gives any maximum of the density on a bond between two like atoms of a non-metal or metalloid to those atoms.", "The remaining notes are on the crystal's structure and ground state.", "In our tests on oxides, the gap in r²SCAN with a U missed measured ones by 0.5 eV on average, and was about as often too wide as too narrow.", "r²SCAN+U can choose the wrong magnetic order, or give one to a crystal that really has none."], "caution": "The crystal's structure or ground state is in some doubt; see the notes after the results.", "structure": {"cell": {"a": 6.368, "b": 12.837, "c": 9.273, "beta": 107.55}, "sites": [["Cs", "4e", 0.3587, 0.1439, 0.6326], ["Co", "2a", 0, 0, 0], ["H", "4e", 0.0168, 0.6822, 0.6513], ["H", "4e", 0.0705, 0.5961, 0.7769], ["H", "4e", 0.0865, 0.13, 0.2363], ["H", "4e", 0.317, 0.1015, 0.21], ["H", "4e", 0.3079, 0.6411, 0.519], ["H", "4e", 0.3377, 0.5597, 0.4036], ["S", "4e", 0.2577, 0.6451, 0.1027], ["O", "4e", 0.0107, 0.1089, 0.8299], ["O", "4e", 0.0585, 0.6823, 0.1397], ["O", "4e", 0.1592, 0.1138, 0.1599], ["O", "4e", 0.1944, 0.5775, 0.9675], ["O", "4e", 0.2964, 0.566, 0.4968], ["O", "4e", 0.3855, 0.7357, 0.0767], ["O", "4e", 0.3992, 0.584, 0.2325]], "relaxed_in": "r²SCAN+U (U = 2.3 eV on Co)", "starting_structure": "a measured one from the Crystallography Open Database"}, "values": {"mean_charges_e": {"Cs": 0.91, "Co": 1.49, "H": 0.64, "S": 4.06, "O": -1.37}, "charges_of_unlike_sites_e": {"O1": -1.27, "O2": -1.44, "O3": -1.27, "O4": -1.44, "O5": -1.26, "O6": -1.45, "O7": -1.43}, "mean_basin_volumes_Å3": {"Cs": 36.3, "Co": 9.5, "H": 1.7, "S": 3.6, "O": 17.7}}, "ground_state": {"method": "r²SCAN+U", "program": "our DFT code", "energy_above_hull_meV_per_atom": 0, "magnetic_order": "ferromagnetic", "kind_of_order_is_decided_in_this_method": false}, "notes_on_the_results": {"notes": ["The remaining notes are on the crystal's structure and ground state.", "The magnetic order is undecided, since the lowest states are too close to rank with confidence."]}, "run_times": {"this_property": ["Our DFT code, r²SCAN+U single point with Bader charges (62 atoms, 63 k-points, spin-polarised): 2.2 min on 16 vCPUs (AMD EPYC)."]}}